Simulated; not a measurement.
{"material": "amorphous Hf₄₂Ti₃₅La₁₈Si₅ oxide", "nominal_atomic_percent": {"Hf": 14.43, "La": 6.19, "O": 65.64, "Si": 1.72, "Ti": 12.03}, "how_its_cells_were_made": "The learned potential PET-MAD-S 1.6 cooled 6 melts of about 99 atoms (starting temperature 3700 to 4400 K) at 82 to 98 K/ps, with its pressure corrected to DFT's, to 45% of their starting temperature, and then to 300 K in a few ps. VASP, in r²SCAN+rVV10 without spin, then relaxed each glass's atoms and volume at 0 K. Springs kept the hot anions from pairing. So fast a quench leaves more disorder than a real glass has, and the composition may really crystallise or unmix.", "cell": "Number 2 of 6. One cell's values scatter about the glass's.", "atoms_in_the_cell": {"Hf": 15, "La": 6, "O": 67, "Si": 2, "Ti": 12}, "structure": {"method": "A learned potential's quench, last relaxed in r²SCAN+rVV10 by our DFT code.", "cubic_cell_side_angstrom": 10.927, "positions_angstrom": {"Hf": [[2.76, 6.45, 6.74], [8.14, 6.27, 9.85], [4.55, 9.91, 8.24], [8.28, 3.8, 7.11], [3.6, 8.92, 1.59], [0.11, 5.4, 9.45], [6.76, 10.8, 0.26], [10.47, 3.41, 3.6], [0.8, 0.59, 2.29], [9.54, 1.22, 5.68], [1.45, 6.49, 1.87], [0.17, 8.14, 7.58], [9.29, 5.82, 1.89], [2.31, 3.53, 0.82], [2.17, 0.88, 5.57]], "La": [[6.11, 6.88, 6.29], [4.8, 1.18, 2.95], [10.11, 9.18, 10.81], [5.22, 4.97, 1.69], [6.79, 8.06, 2.73], [9.79, 1.97, 9.75]], "O": [[0.52, 2.34, 5.22], [8.42, 0.05, 9.89], [2.08, 2.21, 7.14], [10.07, 8.28, 5.53], [3.37, 3.98, 9.83], [3.63, 9.42, 10.18], [2.93, 5.11, 2.01], [8.17, 9.62, 1.48], [8.22, 0.17, 6.86], [3.11, 10.14, 5.99], [1.97, 1.91, 10.37], [10.54, 7.3, 1.31], [3.96, 2.75, 1.52], [3.22, 0.52, 8.7], [3.88, 8.03, 7.93], [9.87, 2.45, 7.31], [1.73, 6.58, 8.56], [8.14, 5.6, 5.99], [4.8, 7.4, 1.83], [6.4, 3.64, 6.08], [10.12, 7.18, 9.42], [8.72, 10.35, 4.43], [8.6, 2.9, 5.15], [7.31, 1.05, 2.02], [2.18, 7.95, 3.1], [10.6, 6.31, 7.02], [6.63, 5.99, 8.55], [0.16, 10.67, 5.61], [6.4, 5.75, 3.83], [0.26, 0.22, 9.59], [1.4, 9.04, 9.09], [10.0, 0.58, 1.09], [10.82, 9.78, 3.13], [4.89, 2.64, 8.29], [0.86, 3.72, 8.57], [4.27, 6.48, 10.13], [1.88, 10.46, 0.95], [3.98, 7.23, 5.24], [7.52, 6.37, 0.94], [1.2, 5.15, 0.15], [6.01, 1.62, 10.62], [0.86, 2.64, 2.03], [5.46, 0.32, 6.99], [8.67, 4.09, 2.91], [7.47, 2.62, 8.59], [9.52, 4.96, 0.0], [6.38, 1.04, 4.89], [3.99, 9.66, 3.49], [1.66, 8.01, 6.07], [2.26, 0.76, 3.61], [7.91, 8.3, 9.8], [4.39, 5.42, 7.35], [6.01, 3.26, 3.24], [3.92, 2.0, 5.27], [2.02, 4.74, 6.1], [6.05, 10.12, 9.46], [5.26, 10.13, 1.38], [9.14, 4.81, 8.57], [8.95, 6.84, 3.66], [2.26, 7.7, 0.46], [9.61, 9.33, 8.1], [9.98, 1.38, 3.5], [6.46, 8.89, 4.83], [10.5, 4.62, 5.27], [6.03, 4.14, 10.24], [0.17, 5.15, 2.76], [6.57, 9.02, 7.31]], "Si": [[10.23, 9.61, 4.63], [6.09, 2.69, 9.46]], "Ti": [[3.0, 8.66, 4.69], [6.82, 10.38, 5.82], [1.98, 10.76, 9.96], [9.7, 6.3, 5.33], [7.88, 9.69, 8.55], [4.9, 5.22, 9.09], [0.78, 3.62, 6.66], [2.89, 7.75, 9.64], [8.77, 0.21, 2.48], [5.4, 2.03, 6.22], [7.15, 4.12, 4.21], [2.84, 2.51, 8.85]]}}, "density": {"method": "The volume that VASP's r²SCAN+rVV10 gave after the learned potential's quench.", "known_error": "It was 4% from the measured density (root mean square) in 45 oxide glasses and dense films.", "g_per_cm3": 6.64}, "thermal_conductivity": {"method": "Calculated by the harmonic theory of Allen and Feldman, in r²SCAN+rVV10 without spin, by our plane-wave PAW DFT code. That relaxed the cell's atoms again at its volume, to 0.003 eV/Å, and found its force constants by perturbation theory, at 500 eV and Γ. They were interpolated to 4×4×4 wavevectors, with the long-ranged forces of the Born charges. A mode's diffusivity sums its couplings to the others by the heat flux, and we gave that sum's delta function a Gaussian's standard deviation of 1.1 meV, which is four spacings of the lower half of the modes. The modes have Bose–Einstein statistics, and the structure is frozen at every temperature. Anharmonicity, the long free paths of sound waves, any electrons' heat and a film's interfaces are left out.", "known_error": "It usually reads low, and it failed its check on films. For about 55 bulk oxide glasses at room temperature, it gave a median 0.8 of the measured value, and 0.65 to 1.1 for eight in ten. About a quarter of those were measured as diffusivities, which we multiplied by our own heat capacities. For 19 oxide and nitride films the median was 0.8 too, but that range was 0.5 to 1.6, and it predicted the changes between one laboratory's films no better than assuming none. In–Zn and In–Ga–Zn oxides read 0.45 to 0.75, and no oxide of Hf or Zr could be checked. Other temperatures are nearly unchecked, and the cold values can be much lower still, as Si₃N₄'s was at 100 K.", "at_300_k_w_per_m_k": 0.793, "along_x_y_and_z_at_300_k_w_per_m_k": [0.782, 0.817, 0.78], "by_temperature_w_per_m_k": {"100 K": 0.381, "150 K": 0.533, "200 K": 0.648, "250 K": 0.732, "300 K": 0.793, "400 K": 0.87, "500 K": 0.914, "600 K": 0.94}}, "dielectric_response": {"method": "Perturbation theory in r²SCAN+rVV10 by our DFT code, on a shifted 2×2×2 mesh, with the ions' part from the harmonic modes at Γ. One soft mode can dominate that part in a cell.", "known_error": "These weren't themselves checked against measurements. In 356 oxide cells both constants were a median 2% above those of a method in VASP, whose static constant erred by about 25% against measured oxides. That one was 1.6 to 1.8 times too high for five of nine films with much La or Zr, and only 0.4 to 0.6 of the four highest measured constants, those of Nb₂O₅, SrTa₂O₆, LaLuO₃ and a bismuth borate.", "electronic_dielectric_constant": 4.46, "static_dielectric_constant": 21.6, "mean_born_charges_e": {"Hf": 5.08, "La": 4.43, "O": -2.47, "Si": 3.51, "Ti": 4.64}}, "run_times": ["r²SCAN+rVV10 relaxation, perturbation theory with a field and Allen–Feldman sums in our DFT code (102 atoms): 738 s on 16 vCPUs (AMD EPYC)."]}